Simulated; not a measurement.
{"formula": "BiSiTe3", "space_group": "P-31m", "property": "band gap's change with temperature", "method": {"name": "the non-adiabatic theory of Allen, Heine and Cardona, with r²SCAN's electrons and harmonic phonons from displaced atoms in a supercell", "program": "VASP 6.6.1, with our DFT code for the Born charges, the electronic permittivity and the expansion's effect on the gap; UPET 0.3.1 for the learned potentials; phonopy 4.13.0 to test the phonons; and our own scripts for the force constants, the longest polar waves, Fröhlich's estimate and the expansion", "known_error": "In our tests on tetrahedral group IV, III–V and II–VI semiconductors, 12 slopes near 300 K were typically 12% off measurement, mostly too gentle, and 15 zero-point shifts 40% off (most against the values in Miglio et al., arXiv:2011.12765), mostly too large in size, but other crystals may err far more: in LiH the method missed nearly all of the gap's measured fall from 0 to 300 K."}, "notes": ["Each shift, and each change of the cell, is from the static crystal, whose atoms are at rest. A band edge's shift is positive upward in energy. The edges' wave vectors are the ground state's, and a real or warm crystal may order its valleys otherwise. Excitons, spin–orbit coupling and the phonons' anharmonicity are left out.", "The thermal expansion is by the quasi-harmonic approximation to first order, in the learned potential PET-OMAD, on a structure that the potential relaxed and DFT didn't. Its strains are put on the cell that is given, and DFT gives their effect on the gap.", "That expansion may be far off, as the learned potential that gives it has no dispersion, which layers, chains and molecules need.", "The phonons were calculated in one supercell, of 120 atoms and with one wave vector for its electrons, and interpolated to a mesh of 12×12×12, with a correction for longer polar waves.", "A broadening of the levels by 20 meV leaves the polar phonons' part of the slope unsure by about 20%, and usually too steep.", "With Te and Bi, spin–orbit coupling can change an edge and its shift.", "The vibrations are calculated without rVV10, in the cell that was relaxed with it.", "In our tests on layered HfS₂ and MoSe₂, the gap's fall from 0 to 300 K at a fixed lattice was a fifth and a half of the measured one (PMC9502516 and PMC8978178), and the expansion made both misses larger.", "Fröhlich's binding, αħω, is what the field of the polar phonons alone would give a carrier at its band edge, and is only for comparison. Its mass is the square of the mean of √m over directions and over the edge's bands, a polar phonon's energy from the edge.", "A band edge's k is in the reciprocal vectors of the cell that is given.", "The remaining notes are on the crystal's structure and ground state.", "The ground state's two gaps alone don't show whether spin–orbit coupling has inverted the bands.", "Without spin–orbit coupling, the gap in r²SCAN+rVV10 of a compound of Pb, Bi or Po can be far wider than the real one, as it is in PbTe and Bi₂Te₃.", "With spin–orbit coupling a gap in r²SCAN+rVV10 is usually too narrow, unless the bands are inverted, so it needn't be nearer the real one than the gap without."], "caution": "Some of these results are doubtful; see the notes after them.", "structure": {"cell": {"a": 7.294, "c": 7.306}, "sites": [["Bi", "2c", "1/3", "2/3", 0], ["Si", "2e", 0, 0, 0.1584], ["Te", "6k", 0.3265, 0, 0.2725]], "relaxed_in": "r²SCAN+rVV10", "starting_structure": "a calculated one, made by putting other elements into a structure from the Materials Project or the Crystallography Open Database and relaxing it with the learned potential PET-OMat"}, "values": {"slope_at_300_K_meV_per_K": null, "zero_point_shift_meV": null, "shift_at_300_K_meV": null, "change_from_0_to_300_K_meV": null, "band_gap_at_300_K_in_r²SCAN+rVV10_eV": null, "by_vibrations_at_a_fixed_lattice": {"slope_at_300_K_meV_per_K": -0.37, "zero_point_shift_meV": -46, "shift_at_300_K_meV": -135}, "valence_edge_at_a_fixed_lattice": {"at": "A", "slope_at_300_K_meV_per_K": 0.03, "zero_point_shift_meV": 16, "shift_at_300_K_meV": 22}, "conduction_edge_at_a_fixed_lattice": {"at": "a point near k = (0.33, 0.33, 0.08)", "slope_at_300_K_meV_per_K": -0.34, "zero_point_shift_meV": -30, "shift_at_300_K_meV": -113}, "frohlich_coupling": {"hole": 1.0, "electron": 0.53}, "frohlich_binding_meV": {"hole": 16, "electron": 8}, "frohlich_mass_m_e": {"hole": 0.92, "electron": 0.25}, "mean_electronic_permittivity": 13.2, "mean_static_permittivity": 25.8, "mean_polar_phonon_meV": 15, "mean_phonon_meV": 17, "rms_displacement_along_one_axis_pm": {"Si": {"0 K": 5.2, "300 K": 11.9}, "Te": {"0 K": 4.3, "300 K": 12.7}, "Bi": {"0 K": 3.9, "300 K": 13.4}}}, "ground_state": {"method": "r²SCAN+rVV10", "program": "our DFT code", "energy_above_hull_meV_per_atom": 0, "band_gap_eV": 0.95, "band_gap_with_spin_orbit_eV": 0.24, "magnetic_order": "none"}, "notes_on_the_results": {"notes": ["The expansion changes the volume by −0.13% at 0 K and −0.86% at 300 K, by which temperature it has changed a by −0.33% and c by −0.21%.", "That would move the gap by −7 meV at 0 K and −42 meV at 300 K, with a slope of −0.141 meV/K.", "With that expansion the gap's shifts at 0 and 300 K would be −52 and −177 meV, with a slope of −0.513 meV/K. Those totals are too unsure to be among the values, and the shifts at a fixed lattice aren't those of a real crystal.", "Halving that mesh moves the shifts at 0 and 300 K by 12 and 5 meV, and the slope by 0.03 meV/K.", "The conduction edge's shift was taken 0.07 Å⁻¹ from it, at the nearest point that the sums' meshes hold, which makes it less sure.", "In a first supercell, of 60 atoms, a phonon branch came out imaginary or nearly so between the calculated wave vectors, so the run was repeated in one of 120 atoms, whose result this is.", "In the first supercell the gap's shifts at a fixed lattice, at 0 and 300 K, were −45 and −136 meV, with a slope of −0.375 meV/K, and may be far off.", "In VASP's runs for the vibrations, the gap between the wave vectors of the ground state's edges is 0.97 eV before any shift.", "The modes that slide and bend the layers are therefore rough, and so is the slope, which they feed."]}, "run_times": {"this_property": ["Our DFT code, r²SCAN single point (10 atoms, 81 k-points): 10 s on 4 vCPUs (AMD EPYC).", "Our DFT code, r²SCAN DFPT permittivity and Born charges with their ground state (10 atoms, 81 k-points, 375-point k-mesh for the density and further k-points of its own for the field's response): 6.7 min on 4 vCPUs (Intel Xeon 6975P-C).", "The learned potential PET-OMAD, relaxation, and quasi-harmonic phonons in supercells (10-atom unit cell): 34 s on 4 vCPUs (Intel Xeon).", "Our DFT code, r²SCAN+rVV10 single point, 4 runs (10 atoms, 5×5×5 k-mesh): 13 to 17 s each on 4 vCPUs (AMD EPYC), summing to 63 s.", "Our DFT code, r²SCAN+rVV10 single point with band energies, 7 runs (10 atoms, 4×4×4 k-mesh): from 10 s (bands at 1 k-point) to 17 s (bands at 15 k-points) on 4 vCPUs, summing to 99 s."]}}